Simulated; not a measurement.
{"formula": "La5NiGe2", "space_group": "Pbam", "property": "orbital make-up of the electronic states", "method": {"name": "r²SCAN, with Löwdin's projections of the states", "program": "our DFT code", "known_error": "In our tests on 61 crystals, our DFT code and VASP agreed within 0.05 eV on a centre and 1 point on a share nine times in ten, but another choice of orbitals often changes a share by 10 to 60% of itself, and typically moves a centre by 0.1 eV, or by 0.3 for an early metal's d and 0.7 for a metal's p."}, "notes": ["Our DFT code projects the states on free atoms' orbitals, made orthogonal by Löwdin's method, and our own script averages over energy, so counts and shares are approximate.", "A shell's centre is the mean energy of the middle 80% of its filled states, over all its element's atoms, and its marks are the means around their 10% and 90% points. Its count includes its share of the bonds, so a formally empty shell has one too.", "Energies are from the Fermi level, and states are counted down to −12 eV, or −17 for La 5d, Ge 4s and Ge 4p. A shell may have gaps between its marks, so its centre is a mean and needn't be a level. Weight in a distant band can pull a mark far out, and the centre too.", "Densities of states are of both spins, and are converged to about 5%, except beside narrow peaks and in dips. Those at the Fermi level are averaged over about 0.1 eV, so beside a steep edge they take in its tail.", "The rest of the states lies in shells that aren't named, such as most elements' outer s, or in no orbital, as between the atoms. Most metals' empty p shells aren't projected on, so their neighbours' counts and shares take in part of that weight.", "The d shell of La is wide enough to take in part of the neighbours' states, so its weight in the filled states and at the Fermi level can be too high.", "The f shell of La is empty in the free atom, so its count is mixed in from other states, and its weight in the filled states and at the Fermi level depends much on the projection."], "structure": {"cell": {"a": 8.076, "b": 12.662, "c": 4.52}, "sites": [["La", "2a", 0, 0, 0], ["La", "4g", 0.1642, 0.2856, 0], ["La", "4h", 0.1752, 0.5652, 0.5], ["Ni", "2c", 0, 0.5, 0], ["Ge", "4h", 0.0587, 0.8296, 0.5]], "relaxed_in": "r²SCAN", "starting_structure": "a calculated one from the Alexandria database"}, "values": {"filled_shells": {"La 5d": {"electrons_per_atom": 2.2, "centre_eV": -1.55, "lower_mark_eV": -4.5, "upper_mark_eV": -0.3}, "La 4f": {"electrons_per_atom": 0.1, "centre_eV": -1.29, "lower_mark_eV": -3.0, "upper_mark_eV": -0.2}, "Ni 3d": {"electrons_per_atom": 8.8, "centre_eV": -2.23, "lower_mark_eV": -2.5, "upper_mark_eV": -1.8}, "Ge 4s": {"electrons_per_atom": 1.4, "centre_eV": -7.75, "lower_mark_eV": -8.1, "upper_mark_eV": -7.2}, "Ge 4p": {"electrons_per_atom": 3.0, "centre_eV": -1.57, "lower_mark_eV": -2.5, "upper_mark_eV": -0.7}}, "states_at_the_fermi_level_per_eV_per_atom": 0.51, "mean_states_per_eV_per_atom_in_ranges_from_the_fermi_level": {"−1.5 to 0 eV": 0.86, "−0.3 to 0 eV": 0.79, "0 to 0.3 eV": 0.66, "0 to 1.5 eV": 1.03}, "shares_at_the_fermi_level_percent": {"La 5d": 69, "La 4f": 6, "Ge 4p": 6, "Ni 3d": 5, "the rest": 13}, "states_at_the_fermi_level_per_eV_per_atom_of_its_element": {"La 5d": 0.57, "La 4f": 0.05, "Ni 3d": 0.23, "Ge 4s": 0.003, "Ge 4p": 0.12}}, "ground_state": {"method": "r²SCAN", "program": "our DFT code", "energy_above_hull_meV_per_atom": 0, "magnetic_order": "none"}, "notes_on_the_results": {"notes": ["Within 1.5 eV of the Fermi level the density of states, per eV and atom and averaged over about 0.1 eV, is highest (1.44) at +0.75 eV. Within 1.5 eV of the Fermi level it is lowest (0.38) at −0.50 eV."]}, "run_times": {"this_property": ["Our DFT code, r²SCAN single point with density of states (16 atoms, 120 k-points, 720-point k-mesh for the density of states): 55 s on 16 vCPUs (AMD EPYC)."]}}